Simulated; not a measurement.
{"formula": "Tl2CuPdF6", "space_group": "I4/mmm", "property": "band gap", "method": {"name": "HSE06, without phonons or spin–orbit coupling", "program": "dft", "known_error": "In our tests on 44 magnetic insulators of 3d metals, HSE06 missed the measured gap, mostly an edge of absorption, by 0.7 eV on average, and was usually too wide."}, "notes": ["Whether the gap is direct is judged in the zone of the magnetic cell, which is twice as large as the crystal's primitive cell and folds its bands.", "Excitations within a partly filled d shell can absorb light far below this gap.", "Spin–orbit coupling, which is left out, may change this gap.", "The remaining notes are on the crystal's structure and ground state.", "r²SCAN can choose the wrong magnetic order, or give one to a crystal that really has none."], "caution": "The crystal's structure or ground state is in some doubt; see the notes after the results.", "values": {"band_gap_eV": 3.18, "gap_type": "indirect, but nearly direct", "least_direct_gap_eV": 3.19, "band_gap_with_spin_orbit_eV": null}, "structure": {"cell": {"a": 5.808, "c": 8.842}, "sites": [["Tl", "4d", 0, 0.5, 0.25], ["Cu", "2a", 0, 0, 0], ["Pd", "2b", 0, 0, 0.5], ["F", "4e", 0, 0, 0.2574], ["F", "8h", 0.2342, 0.2342, 0]], "relaxed_in": "r²SCAN", "starting_structure": "a calculated one from the Open Quantum Materials Database"}, "ground_state": {"method": "r²SCAN", "program": "dft", "energy_above_hull_meV_per_atom": 6, "band_gap_eV": 1.03, "band_gap_with_spin_orbit_eV": 1.02, "magnetic_order": "antiferromagnetic"}, "notes_on_the_results": {"notes": ["HSE06 with spin–orbit coupling isn't set up here for magnets. The change that the coupling makes in r²SCAN would leave a gap of 3.16 eV, but what it does to this partly filled shell there needn't hold in HSE06.", "The remaining notes are on the crystal's structure and ground state.", "The crystal's relaxation began in space group Fm-3m with 10 atoms in the primitive cell, and didn't keep that symmetry.", "Against the structure on which the magnetic orders were first compared, the lowest one's relaxation strains the crystal by up to 5.4% and shifts atoms by up to 0.13 Å."]}, "run_times": {"this_property": ["HSE06 single point with band energies (20 atoms, 32 k-points, bands at 3 k-points, spin-polarised): 65 s on 16 vCPUs (Intel Xeon)."]}}